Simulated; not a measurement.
{"formula": "Tl2SnTeSe", "space_group": "P2_1/m", "property": "electric field gradients and quadrupole couplings", "method": {"name": "r²SCAN+rVV10", "program": "dft", "known_error": "In our tests on 74 crystals, 83 quadrupole couplings of various elements lay typically 10% from the measured ones, and within 25% four times in five, though small ones can be far off."}, "notes": ["The gradients are for atoms at rest. Vzz is the tensor's principal value of largest size. A site's number counts its element's sites in the structure's order.", "Spin–orbit coupling is left out, which can move the gradients at and beside Tl, Sn and Te. In our tests it moved some heavy elements' by next to nothing, and Bi's in Bi₂Se₃ by over half.", "We haven't compared a gradient at Tl1 and Tl2 with measurement, so the known error doesn't cover it."], "structure": {"cell": {"a": 7.653, "b": 4.32, "c": 10.209, "beta": 104.38}, "sites": [["Tl", "2e", 0.1424, 0.25, 0.0996], ["Tl", "2e", 0.2728, 0.25, 0.4876], ["Sn", "2e", 0.3975, 0.25, 0.8765], ["Te", "2e", 0.8319, 0.25, 0.2729], ["Se", "2e", 0.6411, 0.25, 0.7288]], "relaxed_in": "r²SCAN+rVV10", "starting_structure": "a calculated one from the Alexandria database"}, "values": {"sites": {"Tl1": {"Vzz_1e21_V_per_m2": -5.44, "asymmetry": 0.3}, "Tl2": {"Vzz_1e21_V_per_m2": -5.67, "asymmetry": 0.23}, "Sn": {"Vzz_1e21_V_per_m2": -9.62, "asymmetry": 0.13}, "Te": {"Vzz_1e21_V_per_m2": -20.7, "asymmetry": 0.28}, "Se": {"Vzz_1e21_V_per_m2": 13.9, "asymmetry": 0.17, "Vzz_axis": "towards a neighbouring Sn"}}}, "ground_state": {"method": "r²SCAN+rVV10", "program": "dft", "energy_above_hull_meV_per_atom": 20, "magnetic_order": "none"}, "notes_on_the_results": {"notes": ["By Löwdin's projections, Se's p orbital along the axis of Vzz holds 1.37 electrons, and the two across it 1.55 each on average. These counts move charge from anions to cations, so they compare only between sites with like neighbours, and to about 0.03 electron. In our tests an imbalance of under 0.2 electron followed the gradient poorly.", "At Tl1, Tl2, Sn and Te, a coarser mesh of k-points may change the gradient by up to a quarter, or by 0.04 × 10²¹ V/m² where it is small.", "The remaining notes are on the crystal's structure and ground state.", "Spin–orbit coupling takes the ground state's density of states at the Fermi level from 0.04 to 0.07 per eV per atom."]}, "run_times": {"this_property": ["r²SCAN+rVV10 single point with electric field gradients, 2 runs (10 atoms): 40 s (600 k-points) and 91 s (1,260 k-points) on 16 vCPUs (Intel Xeon).", "r²SCAN+rVV10 single point (10 atoms, 280 k-points): 23 s on 16 vCPUs (Intel Xeon).", "Together these used 41 vCPU-minutes."]}}